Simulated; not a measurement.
{"material": "A free film of tetragonal (P4₂/nmc) ZrO2 with (112) faces, 8 layers of cations thick, at its crystal's own lattice, with 1 × (HCl taken up) on each face of the cell", "series": ["A free film of tetragonal (P4₂/nmc) ZrO2 with (112) faces, 8 layers of cations thick, at its crystal's own lattice, with both faces ended alike. What changes is the ending.", "A free film of a compound in the phase tetragonal (P4₂/nmc) with (112) faces, 8 layers of cations thick, at its crystal's own lattice, with 1 × (HCl taken up) on each face of the cell. What changes is the compound.", "A free film of ZrO2 with faces that come from the fluorite cube's {110}, 8 layers of cations thick, at its crystal's own lattice, with 1 × (HCl taken up) on each face of the cell. What changes is the phase and its face.", "A free film of tetragonal (P4₂/nmc) ZrO2 with (112) faces, 8 layers of cations thick, at its crystal's own lattice, with n × (HCl taken up) on each face of the cell. What changes is the number n."], "method": "Plane-wave PAW DFT in VASP 6.6.1, with static nuclei and a 600 eV cutoff, on a neutral periodic film of Zr16O32Cl2H2 with 14 Å of vacuum and a dipole correction. It was cut from the crystal's r²SCAN+rVV10 structure (indexed on a cell of 3.595, 3.595 and 5.204 Å at 90.0°, 90.0° and 90.0°), with a face of 5.084 × 7.275 Å at 90.0°. Energies are on a 2×1 k-mesh that is shifted off Γ. Levels are on a 2×2 one with Γ, which can miss a band's edge, and so are HSE06's energies, as differences from r²SCAN+rVV10's. One-shot HSE06 is HSE06's energy and levels on r²SCAN+rVV10's orbitals, without self-consistency. There is no vibrational energy, substrate or electrode. The learned potential PET-MAD, with an electrostatic term of ours, relaxed 423 arrangements of a face on 1 cut of the crystal, with the inside held, and then 84 whole films. It also relaxed 12 starts made from the forms that like films take at another thickness or strain, in a smaller cell or in a like compound. With steps from PET-MAD, r²SCAN+rVV10 relaxed 4 structures, and this is the lowest that keeps the phase. The others ended +0.02, +0.04 and -0.79 eV from it. No larger cell was searched, and no other phase unless this film or a like one fell into it. Every atom was free, with no symmetry. The other functionals' values are single points on that structure and on its crystal's. By our own marks, a film keeps its phase if at most a twentieth of its middle layers' bonds break, as few are new, and as vectors they lie within 0.3 Å of the crystal's on average, and keep 40% of the differences between their lengths. A bond that moves by over 1.2 Å counts as broken.", "known_errors": ["We have no measured energy for this sort of ending.", "The crystals' ionisation energies in HSE06, one-shot or self-consistent, against 9 from photoemission on oxides and GaN: 7% off on average (our mark is 10%), and 3 are too large in size; the changes between them are 71% off (mark 50%), and 24 of 27 go the right way. This missed our marks.", "A search with twice the effort, from another seed, found a lower form, by over 0.02 J/m², in 3 of 34 films with an ending or moved ions that keep their phase. The largest gain was 0.09 J/m², or 8% of their mean surface energy.", "The records give the forms so found, but a film with no such start may have missed as much.", "With hydrogen on the faces, the levels depend on which of several nearly tied arrangements is lowest. In 33 of our first 94 watered films with several forms, those within 0.1 eV of each other differed by over 0.5 eV in the vacuum's step, and by up to 1.9 eV, or 30% of an ionisation energy.", "In PBEsol, Quantum ESPRESSO's energies for each area differ from VASP's by 1.1% on average, in 82 of our bare films.", "On average over the 319 of our bare ZrO2 films that had both, one-shot HSE06 differs from self-consistent HSE06 by 0.2% in the energy for each area, +0.05 eV (+0.6%) in the ionisation energy and +0.12 eV (+2.4%) in the gap."], "doubts": ["Some of these results are doubtful; see the notes after them."], "thickness_at_the_crystal's_density_nm": 1.45, "r²SCAN+rVV10_phase": "Of the 96 bonds that its middle has as cut, it has broken 2, and it has made 0 new. As vectors they lie 0.19 Å from the crystal's, and have 96% of the differences between their lengths. The coordination there is 6.7. So it keeps its phase. It is only metastable, as another film that was found lies 0.79 eV a cell (49 meV per cation) lower in r²SCAN+rVV10, at the same lattice. Of the 96 bonds that that one's middle has as cut, it has broken 12, and it has made 0 new. As vectors they lie 0.51 Å from the crystal's, and have 118% of the differences between their lengths. The coordination there is 6.8. So it has left its phase, as it was cut. Of the compound's crystals that we calculated, each turned and strained to fit, the nearest to its middle is polar orthorhombic (Pca2₁), with the atoms a root-mean-square 0.08 Å off, and the next is non-polar orthorhombic (Pbcn), at 0.36 Å.", "energies": {"about": "The film's energy over that of its crystal and the gases, for the area of its two faces, so it's their mean. The cell takes up 2 HCl, as free molecules at 0 K.", "surface_energy_J_per_m2": {"r²SCAN+rVV10": 0.787, "r²SCAN": 0.595, "PBEsol": 0.552, "LDA": 0.699, "one-shot HSE06": 0.481, "spread_as_percent_of_the_main_value": 39}, "the_compound's_usual_phase": "monoclinic (P2₁/c)", "the_film's_energy_over_that_phase's_crystal_and_the_gases_meV_per_cation": {"r²SCAN+rVV10": 288.0, "r²SCAN": 251.5, "PBEsol": 237.9, "LDA": 256.5, "one-shot HSE06": 235.5}, "its_own_crystal's_part_of_that_meV_per_cation": {"r²SCAN+rVV10": 60.9, "r²SCAN": 79.8, "PBEsol": 78.7, "LDA": 54.7, "one-shot HSE06": 96.6}, "coverage": "2.70 × (HCl taken up) per nm²", "energy_of_the_change_from_the_bare_film_eV": {"for": "each (HCl taken up)", "r²SCAN+rVV10": -2.589, "r²SCAN": -2.449, "PBEsol": -2.338, "LDA": -2.625, "one-shot HSE06": -2.428, "methods_agree_on_the_sign": "yes"}}, "r²SCAN+rVV10_stress": {"about": "The film's stress beyond its crystal's, as the mean of its two faces. It's positive where a face would shrink, and x is along the cell's first axis.", "surface_stress_N_per_m": {"xx": -1.41, "yy": 1.84, "xy": 0.02}}, "levels_eV": {"the_top's_vacuum_over_the_bottom's": {"r²SCAN+rVV10": -0.24, "r²SCAN": -0.24, "PBEsol": -0.23, "LDA": -0.23}, "about_the_edges": "Against the vacuum beside each face. The film's own edges are its last filled and first empty levels, wherever in the film they lie. The crystal's edges are those of the bulk, placed by the mean potential at the middle layers' cations, so they leave out surface states and confinement.", "the_film's_own_edges": {"r²SCAN+rVV10": {"top": {"ionisation_energy": 8.1, "electron_affinity": 3.78}, "bottom": {"ionisation_energy": 8.34, "electron_affinity": 4.02}, "gap": 4.32}, "one-shot HSE06": {"top": {"ionisation_energy": 8.81, "electron_affinity": 3.28}, "bottom": {"ionisation_energy": 9.06, "electron_affinity": 3.52}, "gap": 5.54}}, "the_crystal's_edges": {"r²SCAN+rVV10": {"top": {"ionisation_energy": 8.62, "electron_affinity": 4.04}, "bottom": {"ionisation_energy": 8.86, "electron_affinity": 4.28}, "gap": 4.58}, "one-shot HSE06": {"top": {"ionisation_energy": 9.34, "electron_affinity": 3.55}, "bottom": {"ionisation_energy": 9.59, "electron_affinity": 3.79}, "gap": 5.8}}, "change_in_the_crystal's_ionisation_energy_from_the_bare_film_as_the_faces'_mean": {"r²SCAN+rVV10": 1.65, "one-shot HSE06": 1.64, "methods_agree_on_the_sign": "yes"}}, "r²SCAN+rVV10_structure": {"about": "Coordinations are Hoppe's effective ones, with their weighted bond lengths. An anion's charge is Bader's, with its hydrogens'. A face's anions are those down to 1.2 Å under its outer layer of cations.", "space_group_within_0.05_A": "P1", "its_cut_leaves_two_like_faces": true, "the_crystal": {"coordination": 6.7, "bond_A": 2.156, "bader_charge_e": 2.69, "anions": ["8 O on 4 cations at 2.23 Å, -1.34 e"]}, "layers_of_cations_from_the_top": {"coordination": [5.6, 6.0, 6.8, 6.5, 6.5, 6.8, 6.0, 5.6], "bond_A": [2.129, 2.116, 2.17, 2.149, 2.15, 2.169, 2.114, 2.131], "bader_charge_e": [2.63, 2.66, 2.69, 2.68, 2.68, 2.69, 2.66, 2.63]}, "spacings_between_them_A": [1.686, 1.887, 1.816, 1.812, 1.816, 1.887, 1.68], "their_changes_from_the_crystal's_percent": [-7.3, 3.8, -0.1, -0.3, -0.1, 3.8, -7.6], "each_face's_anions_and_any_foreign_ones_inside": {"top": ["1 Cl on 1 cation at 2.43 Å, -0.68 e", "3 O on 3 cations at 2.10 Å, -1.30 e", "1 OH on 1 cation at 1.91 Å, -0.60 e"], "bottom": ["1 Cl on 1 cation at 2.41 Å, -0.66 e", "3 O on 3 cations at 2.10 Å, -1.30 e", "1 OH on 1 cation at 1.92 Å, -0.62 e"]}, "cell_A": [[5.084, 0.0, 0.0], [0.0, 7.275, 0.0], [0.0, 0.0, 31.3]], "fractional_positions": {"H": "0.0889 0.4588 0.7769; 0.6387 0.7329 0.2298", "Cl": "0.1794 0.7702 0.7594; 0.5864 0.0341 0.2231", "O": "0.0513 0.3606 0.7573; 0.6912 0.0816 0.7058; 0.7511 0.5815 0.6922; 0.1680 0.0757 0.6919; 0.2283 0.3810 0.6552; 0.1938 0.7861 0.6447; 0.6914 0.8613 0.6396; 0.7188 0.3035 0.6363; 0.2555 0.1038 0.5922; 0.7643 0.5906 0.5894; 0.2612 0.5477 0.5799; 0.7801 0.0626 0.5725; 0.2483 0.8448 0.5341; 0.7413 0.3516 0.5301; 0.2365 0.2965 0.5215; 0.7441 0.7922 0.5210; 0.2436 0.5943 0.4736; 0.7363 0.0909 0.4730; 0.2413 0.0359 0.4645; 0.7479 0.5418 0.4602; 0.2797 0.3247 0.4218; 0.7624 0.8395 0.4146; 0.2655 0.7966 0.4052; 0.7563 0.2819 0.4021; 0.2210 0.0845 0.3582; 0.1930 0.5281 0.3544; 0.6976 0.5994 0.3501; 0.7261 0.0037 0.3393; 0.6734 0.3084 0.3023; 0.2481 0.8110 0.3021; 0.1960 0.2981 0.2889; 0.6231 0.6266 0.2481", "Zr": "0.9369 0.3135 0.7003; 0.9251 0.8527 0.6964; 0.4523 0.0906 0.6492; 0.5020 0.5812 0.6399; 0.9900 0.8283 0.5851; 0.9846 0.3253 0.5833; 0.4917 0.0732 0.5267; 0.4885 0.5715 0.5257; 0.9891 0.8152 0.4688; 0.9922 0.3141 0.4678; 0.4866 0.0615 0.4114; 0.4904 0.5584 0.4091; 0.0034 0.8044 0.3547; 0.9563 0.2996 0.3453; 0.4352 0.5360 0.2970; 0.4367 0.0728 0.2956"}}, "notes_on_the_results": {"doubts": ["Any faces with which it leaves its phase are passed over, so its faces needn't be those that it has at other thicknesses.", "The bare film that its change counts from is only metastable, 0.11 J/m² over one that has left the phase, in r²SCAN+rVV10.", "No barrier towards the lower film was calculated, so this one may only rest on a shoulder on the way there."]}, "run_times": ["a crystal's r²SCAN+rVV10 relaxation in VASP, with steps from PET-MAD, 10 runs (12 to 24 atoms): 274 to 1,537 s each on 16 vCPUs (AMD EPYC, Intel Xeon).", "a search of the faces with the learned potential PET-MAD, 5 runs (48 to 52 atoms): 255 to 364 s each on 16 vCPUs (AMD EPYC, Intel Xeon).", "a film's r²SCAN+rVV10 relaxation in VASP, with steps from PET-MAD, 8 runs (48 to 52 atoms): 267 to 1,612 s each on 16 vCPUs (AMD EPYC, Intel Xeon).", "relaxations with the learned potential PET-MAD, 5 runs (48 to 52 atoms): 43 to 134 s each on 8 vCPUs (AMD EPYC, Intel Xeon).", "a film's single points in VASP, in r²SCAN+rVV10, r²SCAN, PBEsol and the LDA, with Bader's charges by critic2, 2 runs (48 to 52 atoms): 713 to 1,007 s each on 16 vCPUs (AMD EPYC).", "a film's one-shot HSE06 single point in VASP, after one in r²SCAN+rVV10, 2 runs (48 to 52 atoms): 776 to 1,120 s each on 16 vCPUs (AMD EPYC).", "a crystal's single points in VASP, in r²SCAN+rVV10, r²SCAN, PBEsol and the LDA, with Bader's charges by critic2 (12 atoms): 152 s on 8 vCPUs (Intel Xeon).", "a crystal's one-shot HSE06 single point in VASP, after one in r²SCAN+rVV10, 3 runs (12 atoms): 183 to 213 s each on 8 vCPUs (AMD EPYC).", "a crystal's single points in VASP, in r²SCAN+rVV10, r²SCAN, PBEsol and the LDA, with Bader's charges by critic2, 2 runs (12 atoms): 155 to 179 s each on 16 vCPUs (AMD EPYC).", "a film's HSE06 single point in VASP, after one in r²SCAN+rVV10 (48 atoms): 4,125 s on 32 vCPUs (Intel Xeon).", "a crystal's HSE06 single point in VASP, after one in r²SCAN+rVV10 (12 atoms): 835 s on 32 vCPUs (AMD EPYC).", "a crystal's r²SCAN+rVV10 relaxation in VASP, with steps from PET-MAD, 2 runs (12 atoms): 330 to 446 s each on 8 vCPUs (Intel Xeon).", "a molecule's r²SCAN+rVV10 relaxation in VASP, and its single points in the other functionals (2 atoms): 239 s on 16 vCPUs (AMD EPYC)."]}